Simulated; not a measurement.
{"formula": "LaSbS", "space_group": "P4/nmm", "property": "surface energy and work function", "of": {"face": "(0 0 1)", "termination": "S, with La at 0.58 Å beneath it as cut"}, "method": {"name": "r²SCAN+rVV10 on a slab", "program": "dft", "known_error": "In our r²SCAN tests, work functions were 0.2 eV too low on average and up to 0.7 (37 faces of 16 crystals), and five elements' mean surface energies within 21% of measurement; compounds' are untested."}, "notes": ["The surface stress is rough: in our test on one face of a metal, it went from 0.8 to 1.9 N/m with the mesh and the thickness.", "The cut breaks 11.5 La–S (2.91 Å) bonds per nm², for the two new faces together.", "The slab is bare and stoichiometric. A learned potential (PET-OMat) chose its cut and starting positions, from which r²SCAN+rVV10 relaxed it. A reconstruction may have been missed, and no other thickness was tried.", "The values leave out spin–orbit coupling."], "structure": {"origin_choice": 2, "cell": {"a": 4.179, "c": 9.033}, "sites": [["La", "2c", 0.25, 0.25, 0.3067], ["Sb", "2a", 0.75, 0.25, 0], ["S", "2c", 0.25, 0.25, 0.6287]], "relaxed_in": "r²SCAN+rVV10", "starting_structure": "a calculated one from the Open Quantum Materials Database", "slab": {"atoms": 12, "thickness_A": 18.1, "surface_cell": {"a": 4.18, "b": 4.18, "gamma": 90.0}}}, "values": {"surface_energy_J_per_m2": 0.8, "work_function_eV": 4.44, "tensile_surface_stress_averaged_over_directions_N_per_m": 2.1, "outer_atoms_move_out_from_slab_middle_A": {"S": 0.04}}, "ground_state": {"method": "r²SCAN+rVV10", "program": "dft", "energy_above_hull_meV_per_atom": 0, "magnetic_order": "none"}, "run_times": {"this_property": ["The learned potential PET-OMat, first guess at the structure, which DFT may not use (6 atoms): 11 s on 4 vCPUs (AMD EPYC).", "The learned potential PET-OMat, screening and relaxations of candidate slabs, 3 runs (at most 112 atoms): from 35 s (1 face) to 1.9 min (13 faces) on 16 vCPUs (AMD EPYC), summing to 3.1 min.", "r²SCAN+rVV10 relaxation in a fixed cell, 4 runs (cell with vacuum): from 7 s (12 atoms, 81 k-points, 4 steps) to 4.0 min (48 atoms, 20 k-points, 6 steps) on 16 vCPUs, summing to 5.9 min.", "r²SCAN+rVV10 single point, 6 runs: from 6 s (12 atoms, 169 k-points, cell with vacuum) to 3.0 min (48 atoms, 42 k-points, cell with vacuum) on 16 vCPUs, summing to 5.3 min.", "r²SCAN+rVV10 single point, 2 runs (6 atoms): 27 s (1,352 k-points) and 44 s (1,248 k-points) on 4 vCPUs (Intel Xeon).", "r²SCAN+rVV10 single point with band energies, 2 runs (24 atoms, 78 k-points, bands at 21 k-points, cell with vacuum): 98 s to 2.5 min each on 16 vCPUs (Intel Xeon).", "Together these used 5.0 vCPU-hours.", "These runs were for 4 cuts of its faces together."]}}